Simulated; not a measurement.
{"formula": "Mn2AuGe2", "space_group": "Pmma", "property": "Bader charges", "method": {"name": "r²SCAN, with Bader's analysis of the density", "program": "our DFT code", "known_error": "In our tests on over 100 crystals, our DFT code's and VASP's mean charges of an element differed by 0.01 e in the median, and by about 0.3 e at most, in perchlorates, where our DFT code's match a calculation with all the electrons."}, "notes": ["Sites are numbered by element in the order of the structure's list, and are given only where an element's atoms differ by 0.05 e or more.", "A range is over the atoms of one site, which the magnetic order or its distortion makes unlike.", "A Bader charge is not an oxidation state: in a salt it's usually smaller, and in an alloy it also counts how the atoms share the space.", "Our own script averages the atoms' charges, and gives any maximum of the density on a bond between two like atoms of a non-metal or metalloid to those atoms.", "Electrons between the atoms, as in an electride, count as an atom's unless the density has a maximum there.", "The values leave out spin–orbit coupling.", "The remaining notes are on the crystal's structure and ground state.", "r²SCAN can give a metal moments that are too large, or that the real one lacks, and can choose the wrong order.", "r²SCAN's large moments on Mn made several metals' volumes over 5% too large in our tests."], "caution": "The crystal's structure or ground state is in some doubt; see the notes after the results.", "structure": {"cell": {"a": 5.356, "b": 4.19, "c": 7.284}, "sites": [["Mn", "2a", 0, 0, 0], ["Mn", "2e", 0.25, 0, 0.3275], ["Au", "2d", 0, 0.5, 0.5], ["Ge", "2e", 0.25, 0, 0.6978], ["Ge", "2f", 0.25, 0.5, 0.0953]], "relaxed_in": "r²SCAN", "starting_structure": "a calculated one from the Open Quantum Materials Database"}, "values": {"mean_charges_e": {"Mn": 0.6, "Au": -0.57, "Ge": -0.32}, "charges_of_unlike_sites_e": {"Mn1": 0.46, "Mn2": 0.75, "Ge1": {"from": -0.23, "to": -0.17}, "Ge2": -0.43}, "mean_basin_volumes_Å3": {"Mn": 11.6, "Au": 20.2, "Ge": 19.1}}, "ground_state": {"method": "r²SCAN", "program": "our DFT code", "energy_above_hull_meV_per_atom": 132, "magnetic_order": "ferrimagnetic"}, "notes_on_the_results": {"notes": ["The remaining notes are on the crystal's structure and ground state.", "In its magnetic order, a distortion shifts atoms by up to 0.03 Å, which is averaged out in the structure that is given."]}, "run_times": {"this_property": ["Our DFT code, r²SCAN single point with Bader charges (10 atoms, 540 k-points, spin-polarised): 1.9 min on 16 vCPUs (Intel Xeon)."]}}